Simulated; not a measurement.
{"formula": "CsP4N7", "space_group": "Pnma", "property": "Bader charges", "method": {"name": "r²SCAN, with Bader's analysis of the density", "program": "our DFT code", "known_error": "In our tests on over 100 crystals, our DFT code's and VASP's mean charges of an element differed by 0.01 e in the median, and by about 0.3 e at most, in perchlorates, where our DFT code's match a calculation with all the electrons."}, "notes": ["Sites are numbered by element in the order of the structure's list, and are given only where an element's atoms differ by 0.05 e or more.", "A Bader charge is not an oxidation state: in a salt it's usually smaller, and in an alloy it also counts how the atoms share the space.", "Our own script averages the atoms' charges, and gives any maximum of the density on a bond between two like atoms of a non-metal or metalloid to those atoms.", "The remaining notes are on the crystal's structure and ground state.", "The gap in r²SCAN is typically 20 to 30% too narrow, by our tests."], "caution": "The crystal's structure or ground state is in some doubt; see the notes after the results.", "values": {"mean_charges_e": {"Cs": 0.85, "P": 3.65, "N": -2.2}, "charges_of_unlike_sites_e": {"P1": 3.68, "P2": 3.61}, "mean_basin_volumes_Å3": {"Cs": 28.8, "P": 3.4, "N": 15.0}}, "structure": {"cell": {"a": 10.003, "b": 12.46, "c": 4.727}, "sites": [["Cs", "4c", 0.144, 0.25, 0.2222], ["P", "8d", 0.0886, 0.6292, 0.2169], ["P", "8d", 0.1573, 0.5005, 0.7252], ["N", "4c", 0.3791, 0.25, 0.7954], ["N", "8d", 0.0577, 0.0958, 0.6806], ["N", "8d", 0.117, 0.605, 0.8908], ["N", "8d", 0.2019, 0.5456, 0.3915]], "relaxed_in": "r²SCAN", "starting_structure": "a calculated one from the Materials Project"}, "ground_state": {"method": "r²SCAN", "program": "our DFT code", "energy_above_hull_meV_per_atom": 0, "magnetic_order": "none"}, "notes_on_the_results": {"notes": ["The remaining notes are on the crystal's structure and ground state.", "Learned potentials relaxed some other structures of this formula and put them higher, and DFT didn't calculate them, so one may still be lower."]}, "run_times": {"this_property": ["Our DFT code, r²SCAN single point with Bader charges (48 atoms, 72 k-points): 59 s on 16 vCPUs (AMD EPYC)."]}}